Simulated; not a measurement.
{"material": "amorphous Hf₃₃Zr₃₁Ta₂₁Al₁₅ oxide", "family": "amorphous high-κ oxides", "design": {"base": "Hf", "second": "Ta", "second_percent": 21, "third": "Zr", "third_percent": 31, "fourth": "Al", "fourth_percent": 15, "nitrogen": 0}, "nominal_atomic_percent": {"Al": 4.95, "Hf": 10.89, "O": 67.0, "Ta": 6.93, "Zr": 10.23}, "method": "One cell of this glass, which learned potentials quenched from the melt and DFT then relaxed. One cell's values scatter about the glass's. Springs kept the hot anions from pairing. So fast a quench leaves more disorder than a real glass has, and the composition may really crystallise or unmix. VASP then calculated the cells in r²SCAN+rVV10 at one k-point, without spin. A cell counts as relaxed if no force is over 0.15 eV/Å. A learned potential proposes how the ions follow a strain or a field, and directions in which it slides are pinned. That can leave one cell's modulus a fifth too high. The moduli are Voigt's averages, an upper bound. Neighbours are counted within 1.32 times the cation's usual distance to its three nearest anions, and their means are over the cations. The mean bond length averages each kind of bond's median. The formation energy is from the elements' crystals and molecules, whose runs had their own cutoff and k-meshes, with no correction. The electrons' responses are plain r²SCAN's. The spectrum is of independent electrons on a finer mesh, with the empty bands raised by HSE06's shift. Tauc's line is fitted where α is 30,000 to 200,000 per cm, and no gap is given where it ends well below the cells' lowest transitions. The index is at 633 nm, from ε∞ in a finite field, with that spectrum's dispersion.", "check_against_measurements": {"summary": "Against measurements on dense films and bulk glasses of oxides and oxynitrides, this method's mean error, and its root-mean-square error in a change, were: density 1% low and 5% (45 cases); Young's modulus 18% low and 21% (29 cases); index 1% high and 3% (34 cases); dielectric constant κ 3% low and 37% (76 cases); Tauc gap 13% low and 23% (31 cases, and 1 with no value). Over amorphous materials of all sorts, they were 1% high and 2% for 50 bond lengths, and 1% high and 13% for 53 coordination numbers. No formation energy or thermal conductivity was compared.", "properties": {"density": {"bar": "met", "least_change_taken_as_resolved": "12%"}, "Young's modulus": {"bar": "missed, with an error in a change of 21% (23% among films), against a bar of 11% and 64% for predicting no change", "least_change_taken_as_resolved": "26%"}, "refractive index": {"bar": "missed, with an error in a change of 4.1% among films, against a bar of 3.5% and 19% for predicting no change", "least_change_taken_as_resolved": "7%"}, "dielectric constant κ": {"bar": "missed, with an error in a change of 37% (45% among films), against a bar of 15% and 90% for predicting no change", "least_change_taken_as_resolved": "57%"}, "Tauc gap": {"bar": "missed, with an error in a change of 23%, against a bar of 9% and 39% for predicting no change", "least_change_taken_as_resolved": "26%"}, "mean bond length": {"bar": "missed, with an error in a change of 2.7% among films, against a bar of 2% and 22% for predicting no change", "least_change_taken_as_resolved": "4%"}, "mean coordination number": {"bar": "missed, with an error in a change of 13% (15% among films), against a bar of 10% and 69% for predicting no change", "least_change_taken_as_resolved": "17%"}}}, "known_limit": "In the comparison with measurements, five of nine films with much La or Zr had a calculated κ of 1.6 to 1.8 times the measured one, though two of LaLuO₃ had a third too little. So a rise in κ that comes from adding either may not be real.", "atoms_in_the_cell": {"Al": 5, "Hf": 11, "O": 67, "Ta": 7, "Zr": 10}, "density_g_per_cm3": 7.061, "youngs_modulus_gpa": 121.567, "mean_coordination": 6.03, "mean_bond_length_angstrom": 2.062, "formation_energy_ev_per_atom": -3.462, "static_dielectric_constant": 18.342, "refractive_index": 2.065, "tauc_gap_ev": 4.976, "bulk_modulus_gpa": 98.688, "shear_modulus_gpa": 46.948, "electronic_dielectric_constant": 4.124, "hse06_gap_between_levels_at_gamma_ev": 4.72, "failures": [], "structure_from_the_learned_potential": {"cubic_cell_side_angstrom": 10.819, "positions_angstrom": {"Al": [[0.228, 10.399, 2.509], [8.208, 9.589, 3.532], [8.426, 1.55, 5.141], [7.744, 3.868, 3.83], [2.101, 4.179, 3.729]], "Hf": [[3.074, 10.04, 7.552], [7.061, 3.784, 7.365], [2.976, 2.691, 0.598], [4.993, 4.394, 2.797], [8.315, 6.157, 8.968], [3.284, 9.706, 3.674], [5.568, 7.417, 7.768], [7.001, 9.461, 10.715], [6.029, 7.365, 4.567], [9.871, 0.976, 7.523], [3.558, 5.163, 6.425]], "O": [[7.652, 10.739, 4.843], [10.045, 7.007, 2.134], [2.928, 10.433, 5.539], [6.849, 5.447, 3.806], [7.76, 7.848, 3.52], [6.198, 2.941, 3.525], [7.947, 1.356, 6.965], [3.88, 6.377, 8.303], [5.005, 3.707, 6.858], [9.219, 9.846, 7.385], [1.692, 2.024, 9.676], [10.17, 1.212, 5.476], [1.003, 6.594, 0.11], [5.933, 0.319, 0.424], [0.056, 2.952, 7.448], [7.071, 7.714, 9.147], [4.079, 3.962, 10.062], [7.425, 10.303, 2.141], [10.642, 8.357, 5.662], [9.948, 9.415, 3.395], [3.464, 8.902, 1.689], [9.149, 6.301, 0.026], [0.09, 9.031, 9.499], [4.72, 6.741, 5.965], [6.598, 7.642, 1.065], [8.997, 4.504, 7.798], [4.96, 2.706, 1.398], [8.867, 4.495, 2.419], [10.287, 0.756, 1.374], [1.576, 5.57, 6.285], [7.268, 4.574, 9.558], [0.604, 5.072, 8.807], [2.612, 10.167, 9.59], [5.049, 8.977, 4.15], [3.325, 1.287, 7.389], [1.054, 5.52, 3.187], [4.115, 1.517, 10.024], [4.4, 0.324, 2.555], [0.735, 9.369, 1.139], [3.675, 6.292, 0.293], [8.876, 8.937, 0.352], [9.994, 5.74, 5.238], [1.464, 0.231, 3.55], [0.29, 3.192, 2.277], [3.029, 3.839, 2.272], [4.981, 9.426, 7.567], [7.941, 3.333, 5.503], [7.202, 10.383, 8.979], [0.852, 10.747, 7.333], [6.79, 5.777, 7.391], [10.161, 1.34, 9.471], [2.763, 3.991, 8.016], [6.892, 8.253, 6.268], [6.307, 4.955, 1.262], [9.868, 3.564, 0.043], [2.236, 0.798, 0.964], [1.735, 2.908, 4.871], [1.913, 8.37, 7.495], [1.542, 4.115, 0.075], [1.9, 8.232, 3.771], [4.814, 6.606, 2.863], [7.63, 2.28, 0.944], [8.593, 2.077, 3.391], [4.971, 8.842, 10.481], [10.009, 6.906, 7.814], [6.082, 2.516, 8.709], [3.679, 4.706, 4.477]], "Ta": [[4.643, 7.518, 1.193], [10.485, 8.02, 0.275], [4.108, 2.642, 8.393], [0.059, 8.673, 7.423], [0.288, 3.244, 9.396], [10.623, 5.138, 6.843], [9.478, 2.426, 1.704]], "Zr": [[7.856, 6.346, 2.016], [4.004, 10.554, 0.367], [0.204, 7.349, 3.971], [0.896, 0.115, 10.338], [6.241, 3.333, 10.693], [6.243, 1.117, 2.338], [2.575, 5.521, 9.605], [0.079, 5.114, 1.406], [7.148, 10.129, 7.064], [1.402, 1.095, 5.363]]}}, "structure_relaxed_by_dft": {"cubic_cell_side_angstrom": 10.795, "positions_angstrom": {"Al": [[0.248, 10.396, 2.515], [8.203, 9.576, 3.53], [8.423, 1.558, 5.13], [7.747, 3.865, 3.817], [2.101, 4.186, 3.723]], "Hf": [[3.067, 9.993, 7.554], [7.054, 3.734, 7.364], [2.947, 2.686, 0.612], [4.984, 4.388, 2.785], [8.295, 6.123, 8.935], [3.285, 9.69, 3.673], [5.574, 7.387, 7.755], [6.982, 9.446, 10.691], [6.041, 7.336, 4.563], [9.839, 0.974, 7.514], [3.55, 5.157, 6.408]], "O": [[7.642, 10.722, 4.844], [10.03, 6.996, 2.125], [2.92, 10.38, 5.548], [6.845, 5.437, 3.788], [7.761, 7.839, 3.506], [6.198, 2.937, 3.522], [7.921, 1.389, 6.958], [3.888, 6.354, 8.286], [4.992, 3.71, 6.857], [9.187, 9.827, 7.356], [1.685, 2.018, 9.66], [10.157, 1.194, 5.471], [1.001, 6.592, 0.075], [5.912, 0.329, 0.419], [0.073, 2.914, 7.411], [7.059, 7.685, 9.146], [4.065, 3.944, 10.034], [7.412, 10.287, 2.143], [10.651, 8.349, 5.656], [9.942, 9.403, 3.392], [3.449, 8.884, 1.69], [9.122, 6.289, 0.026], [0.068, 9.029, 9.486], [4.726, 6.717, 5.954], [6.583, 7.633, 1.061], [8.998, 4.457, 7.788], [4.928, 2.696, 1.407], [8.856, 4.473, 2.404], [10.263, 0.752, 1.374], [1.562, 5.556, 6.233], [7.262, 4.511, 9.51], [0.586, 5.071, 8.766], [2.608, 10.146, 9.58], [5.049, 8.945, 4.133], [3.275, 1.278, 7.363], [1.045, 5.51, 3.18], [4.1, 1.517, 10.008], [4.39, 0.329, 2.565], [0.741, 9.356, 1.149], [3.663, 6.253, 0.309], [8.85, 8.924, 0.358], [9.928, 5.739, 5.2], [1.481, 0.246, 3.561], [0.318, 3.18, 2.227], [3.012, 3.87, 2.252], [4.979, 9.403, 7.557], [7.947, 3.336, 5.49], [7.213, 10.364, 8.958], [0.843, 10.71, 7.35], [6.802, 5.756, 7.377], [10.129, 1.343, 9.457], [2.735, 3.987, 7.993], [6.887, 8.229, 6.262], [6.299, 4.94, 1.241], [9.834, 3.572, 0.028], [2.223, 0.797, 0.981], [1.734, 2.916, 4.858], [1.907, 8.334, 7.521], [1.531, 4.116, 0.05], [1.9, 8.214, 3.755], [4.813, 6.581, 2.867], [7.605, 2.284, 0.939], [8.589, 2.078, 3.385], [4.951, 8.817, 10.455], [9.963, 6.888, 7.775], [6.051, 2.473, 8.681], [3.691, 4.685, 4.465]], "Ta": [[4.626, 7.495, 1.2], [10.459, 8.009, 0.296], [4.075, 2.633, 8.373], [0.046, 8.67, 7.424], [0.28, 3.246, 9.359], [10.584, 5.142, 6.802], [9.45, 2.431, 1.682]], "Zr": [[7.846, 6.345, 1.994], [3.991, 10.53, 0.377], [0.204, 7.337, 3.969], [0.887, 0.121, 10.319], [6.19, 3.306, 10.654], [6.231, 1.123, 2.336], [2.553, 5.538, 9.58], [0.087, 5.105, 1.393], [7.113, 10.112, 7.037], [1.422, 1.103, 5.389]]}}, "run_times": ["melt and quench on the learned potential PET-MAD-S 1.6 (with VASP's single points, to correct its pressure), 6 runs (100 to 103 atoms): 5,325 to 7,138 s each on 4 vCPUs (AMD EPYC, Intel Xeon).", "r²SCAN+rVV10 relaxation in VASP, 6 runs (100 to 103 atoms): 414 to 3,251 s each on 16 vCPUs (AMD EPYC, Intel Xeon).", "r²SCAN response to a field in VASP, 4 runs (100 to 103 atoms): 1,704 to 2,458 s each on 16 vCPUs (AMD EPYC).", "r²SCAN+rVV10 force constants in VASP, 4 runs (100 to 103 atoms): 710 to 834 s each on 16 vCPUs (AMD EPYC).", "r²SCAN+rVV10 elastic constants in VASP, 6 runs (100 to 103 atoms): 848 to 4,474 s each on 16 vCPUs (AMD EPYC, Intel Xeon).", "HSE06 levels in VASP, 4 runs (100 to 103 atoms): 150 to 376 s each on 16 vCPUs (AMD EPYC, Intel Xeon).", "r²SCAN optical spectrum in VASP, 4 runs (100 to 103 atoms): 553 to 1,447 s each on 16 vCPUs (AMD EPYC, Intel Xeon)."]}